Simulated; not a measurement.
{"formula": "Cs2RbAlAs2", "space_group": "Ibam", "property": "electric field gradients and quadrupole couplings", "method": {"name": "r²SCAN+rVV10", "program": "dft", "known_error": "In our tests on 74 crystals, 83 quadrupole couplings of various elements lay typically 10% from the measured ones, and within 25% four times in five, though small ones can be far off."}, "notes": ["The gradients are for atoms at rest. Vzz is the tensor's principal value of largest size. A coupling is the size of eQVzz/h, for the isotope's tabulated quadrupole moment Q (Stone, IAEA, INDC(NDS)-0833, 2021)."], "caution": "Some of these results are doubtful; see the notes after them.", "values": {"sites": {"Cs": {"Vzz_1e21_V_per_m2": -10.6, "asymmetry": 0.93, "isotope": "133Cs", "quadrupole_coupling_size_MHz": 0.877, "highest_NQR_line_MHz": 0.17}, "Rb": {"Vzz_1e21_V_per_m2": -10.7, "asymmetry": 0.15, "isotope": "87Rb", "quadrupole_coupling_size_MHz": 34.6, "highest_NQR_line_MHz": 17.4}, "Al": {"Vzz_1e21_V_per_m2": -0.29, "asymmetry": 0.6, "isotope": "27Al", "quadrupole_coupling_size_MHz": 1.03, "highest_NQR_line_MHz": 0.29}, "As": {"Vzz_1e21_V_per_m2": -9.77, "asymmetry": 0.12, "Vzz_axis": "at 89° to its shortest bond (to Al)", "isotope": "75As", "quadrupole_coupling_size_MHz": 73.5, "highest_NQR_line_MHz": 36.8}}}, "structure": {"cell": {"a": 7.968, "b": 15.682, "c": 6.771}, "sites": [["Cs", "8j", 0.2325, 0.3231, 0], ["Rb", "4a", 0, 0, 0.25], ["Al", "4b", 0.5, 0, 0.25], ["As", "8j", 0.1706, 0.585, 0]], "relaxed_in": "r²SCAN+rVV10", "starting_structure": "a calculated one from the Alexandria database"}, "ground_state": {"method": "r²SCAN+rVV10", "program": "dft", "energy_above_hull_meV_per_atom": 1, "magnetic_order": "none"}, "notes_on_the_results": {"notes": ["Among the atoms of As, Vzz lies along 2 different directions.", "By Löwdin's projections, As's p orbital along the axis of Vzz holds 1.51 electrons, and the two across it 1.29 each on average. These counts move charge from anions to cations, so they compare only between sites with like neighbours, and to about 0.03 electron. In our tests such counts followed large changes of a gradient, but not always those of about 10%.", "Where the asymmetry is near 1, Vzz's sign and axis say little.", "The remaining notes are on the crystal's structure and ground state.", "At its size, the gap in r²SCAN+rVV10 is typically 20 to 40% too narrow, by our tests, and can be under half the real one."]}, "run_times": {"this_property": ["r²SCAN+rVV10 single point with electric field gradients (12 atoms, 96 k-points): 39 s on 4 vCPUs (Intel Xeon).", "r²SCAN+rVV10 single point (12 atoms, 96 k-points): 47 s on 4 vCPUs (Intel Xeon).", "Together these used 5.7 vCPU-minutes."]}}